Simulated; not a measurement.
{"formula": "Ba2CrNbO6", "space_group": "P6_3/mmc", "property": "electric field gradients and quadrupole couplings", "method": {"name": "r²SCAN+U (U = 1 eV on Cr)", "program": "dft", "known_error": "In our tests on 74 crystals, none a known magnet or with a U, 83 quadrupole couplings lay typically 10% from the measured ones, but small ones can be far off, and in four salts with nearly degenerate d orbitals Fe's Mössbauer splittings were mostly 1.6 to 3 times too large."}, "notes": ["The gradients are for atoms at rest. Vzz is the tensor's principal value of largest size. A coupling is the size of eQVzz/h, for the isotope's tabulated quadrupole moment Q (Stone, IAEA, INDC(NDS)-0833, 2021). A site's number counts its element's sites in the structure's order.", "The gradients are those of the magnetic state, whose order, uneven filling of the orbitals or slight distortion can give a site a gradient or an asymmetry that the structure's symmetry forbids. Where it makes a site's atoms differ, the largest is given. An NQR line leaves out the hyperfine field of that order, which would split it.", "The remaining notes are on the crystal's structure and ground state.", "In our tests on oxides, the gap in r²SCAN with a U missed measured ones by 0.5 eV on average, and was about as often too wide as too narrow.", "r²SCAN+U can choose the wrong magnetic order, or give one to a crystal that really has none."], "structure": {"cell": {"a": 5.749, "c": 18.842}, "sites": [["Ba", "2a", 0, 0, 0], ["Ba", "2c", "1/3", "2/3", 0.25], ["Ba", "4f", "1/3", "2/3", 0.6409], ["Cr", "4e", 0, 0, 0.183], ["Nb", "4f", "1/3", "2/3", 0.0644], ["O", "6g", 0.5, 0, 0], ["O", "6h", 0.8496, 0.6992, 0.25], ["O", "12k", 0.1696, 0.3392, 0.1212]], "relaxed_in": "r²SCAN+U (U = 1 eV on Cr)", "starting_structure": "a calculated one from the Materials Project"}, "values": {"sites": {"Ba1": {"Vzz_1e21_V_per_m2": -1.0, "asymmetry": 0.0, "isotope": "137Ba", "quadrupole_coupling_size_MHz": 5.69, "highest_NQR_line_MHz": 2.84}, "Ba2": {"Vzz_1e21_V_per_m2": 6.05, "asymmetry": 0.0, "isotope": "137Ba", "quadrupole_coupling_size_MHz": 34.5, "highest_NQR_line_MHz": 17.3}, "Ba3": {"Vzz_1e21_V_per_m2": 0.84, "asymmetry": 0.0, "isotope": "137Ba", "quadrupole_coupling_size_MHz": 4.78, "highest_NQR_line_MHz": 2.39}, "Cr": {"Vzz_1e21_V_per_m2": -0.97, "asymmetry": 0.01, "isotope": "53Cr", "quadrupole_coupling_size_MHz": 3.5, "highest_NQR_line_MHz": 1.75}, "Nb": {"Vzz_1e21_V_per_m2": 1.52, "asymmetry": 0.01, "Vzz_axis": "along c", "isotope": "93Nb", "quadrupole_coupling_size_MHz": 11.8, "highest_NQR_line_MHz": 1.96}, "O1": {"Vzz_1e21_V_per_m2": 1.81, "asymmetry": 0.04, "isotope": "17O", "quadrupole_coupling_size_MHz": 1.12, "highest_NQR_line_MHz": 0.336}, "O2": {"Vzz_1e21_V_per_m2": -4.89, "asymmetry": 0.17, "isotope": "17O", "quadrupole_coupling_size_MHz": 3.03, "highest_NQR_line_MHz": 0.902}, "O3": {"Vzz_1e21_V_per_m2": 2.29, "asymmetry": 0.08, "isotope": "17O", "quadrupole_coupling_size_MHz": 1.42, "highest_NQR_line_MHz": 0.425}}}, "ground_state": {"method": "r²SCAN+U", "program": "dft", "energy_above_hull_meV_per_atom": 0, "magnetic_order": "antiferromagnetic"}, "notes_on_the_results": {"notes": ["Among the atoms of Nb, Vzz lies along 2 different directions.", "By Löwdin's projections, Nb's d orbitals hold 3.09 electrons, and dxy + dx²−y² − (dxz + dyz)/2 − dz² is +0.01, with z along the axis of Vzz. These counts move charge from anions to cations, so they compare only between sites with like neighbours, and to about 0.03 electron. A positive imbalance makes Vzz more positive, but uneven p orbitals, which aren't counted, often outweigh it."]}, "run_times": {"this_property": ["r²SCAN+U single point with electric field gradients (80 atoms, 48 k-points, spin-polarised): 3.7 min on 16 vCPUs (AMD EPYC).", "r²SCAN+U single point (80 atoms, 48 k-points, spin-polarised): 5.2 min on 16 vCPUs (AMD EPYC).", "Together these used 2.4 vCPU-hours."]}}